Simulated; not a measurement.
{"material": "amorphous Al₄₆Si₂₉B₁₄Ca₁₁ oxide", "family": "silicate glasses and oxynitrides", "design": {"base": "Al", "second": "Si", "second_percent": 29, "third": "B", "third_percent": 14, "fourth": "Ca", "fourth_percent": 11, "nitrogen": 0}, "nominal_atomic_percent": {"Al": 17.76, "B": 5.41, "Ca": 4.25, "O": 61.39, "Si": 11.2}, "method": "One cell of this glass, which learned potentials quenched from the melt and DFT then relaxed. One cell's values scatter about the glass's. Springs kept the hot anions from pairing. So fast a quench leaves more disorder than a real glass has, and the composition may really crystallise or unmix. VASP then calculated the cells in r²SCAN+rVV10 at one k-point, without spin. A cell counts as relaxed if no force is over 0.15 eV/Å. A learned potential proposes how the ions follow a strain or a field, and directions in which it slides are pinned. That can leave one cell's modulus a fifth too high. The moduli are Voigt's averages, an upper bound. Neighbours are counted within 1.32 times the cation's usual distance to its three nearest anions, and their means are over the cations. The mean bond length averages each kind of bond's median. The formation energy is from the elements' crystals and molecules, whose runs had their own cutoff and k-meshes, with no correction. The electrons' responses are plain r²SCAN's. The spectrum is of independent electrons on a finer mesh, with the empty bands raised by HSE06's shift. Tauc's line is fitted where α is 30,000 to 200,000 per cm, and no gap is given where it ends well below the cells' lowest transitions. The index is at 633 nm, from ε∞ in a finite field, with that spectrum's dispersion.", "check_against_measurements": {"summary": "Against measurements on dense films and bulk glasses of oxides and oxynitrides, this method's mean error, and its root-mean-square error in a change, were: density 1% low and 5% (45 cases); Young's modulus 18% low and 21% (29 cases); index 1% high and 3% (34 cases); dielectric constant κ 3% low and 37% (76 cases); Tauc gap 13% low and 23% (31 cases, and 1 with no value). Over amorphous materials of all sorts, they were 1% high and 2% for 50 bond lengths, and 1% high and 13% for 53 coordination numbers. No formation energy or thermal conductivity was compared.", "properties": {"density": {"bar": "met", "least_change_taken_as_resolved": "12%"}, "Young's modulus": {"bar": "missed, with an error in a change of 21% (23% among films), against a bar of 11% and 64% for predicting no change", "least_change_taken_as_resolved": "26%"}, "refractive index": {"bar": "missed, with an error in a change of 4.1% among films, against a bar of 3.5% and 19% for predicting no change", "least_change_taken_as_resolved": "7%"}, "dielectric constant κ": {"bar": "missed, with an error in a change of 37% (45% among films), against a bar of 15% and 90% for predicting no change", "least_change_taken_as_resolved": "45%"}, "Tauc gap": {"bar": "missed, with an error in a change of 23%, against a bar of 9% and 39% for predicting no change", "least_change_taken_as_resolved": "26%"}, "mean bond length": {"bar": "missed, with an error in a change of 2.7% among films, against a bar of 2% and 22% for predicting no change", "least_change_taken_as_resolved": "4%"}, "mean coordination number": {"bar": "missed, with an error in a change of 13% (15% among films), against a bar of 10% and 69% for predicting no change", "least_change_taken_as_resolved": "17%"}}}, "caution": "Some of these results are doubtful; see the notes after them.", "atoms_in_the_cell": {"Al": 17, "B": 5, "Ca": 5, "O": 60, "Si": 11}, "density_g_per_cm3": 2.764, "youngs_modulus_gpa": 98.923, "mean_coordination": 4.368, "mean_bond_length_angstrom": 1.829, "formation_energy_ev_per_atom": -3.067, "static_dielectric_constant": 6.997, "refractive_index": 1.611, "tauc_gap_ev": 6.293, "bulk_modulus_gpa": 69.687, "shear_modulus_gpa": 39.149, "electronic_dielectric_constant": 2.558, "hse06_gap_between_levels_at_gamma_ev": 5.623, "failures": [], "structure_from_the_learned_potential": {"cubic_cell_side_angstrom": 10.64, "positions_angstrom": {"Al": [[10.423, 6.351, 1.206], [6.62, 9.315, 7.648], [7.548, 6.812, 4.845], [0.935, 9.136, 7.61], [10.357, 6.536, 4.173], [4.83, 7.901, 5.505], [7.681, 4.938, 10.035], [3.007, 5.843, 4.801], [3.99, 3.119, 1.119], [3.131, 9.845, 3.743], [4.952, 5.908, 10.161], [10.304, 3.307, 4.909], [9.198, 9.228, 5.689], [4.6, 0.45, 6.357], [8.482, 1.214, 3.807], [7.268, 1.541, 8.056], [9.97, 4.751, 7.938]], "B": [[3.118, 1.544, 8.452], [5.93, 4.014, 7.776], [4.149, 3.352, 6.043], [0.787, 6.5, 6.672], [0.84, 0.482, 5.359]], "Ca": [[6.44, 9.751, 3.453], [8.892, 7.859, 8.895], [2.658, 2.298, 3.948], [5.061, 5.798, 2.369], [2.049, 4.621, 9.553]], "O": [[2.663, 5.376, 3.08], [7.036, 3.194, 7.234], [1.812, 7.949, 0.27], [2.376, 3.038, 1.804], [0.171, 7.666, 7.029], [4.225, 2.01, 5.648], [3.378, 6.977, 6.331], [8.926, 5.412, 1.173], [10.012, 7.656, 0.123], [8.466, 10.294, 4.53], [0.206, 9.426, 9.156], [8.434, 10.408, 0.569], [9.496, 4.138, 6.345], [2.564, 8.764, 7.991], [1.839, 0.093, 4.498], [0.774, 3.732, 3.604], [3.552, 0.546, 7.781], [6.606, 1.016, 9.571], [6.514, 8.193, 5.104], [10.234, 1.616, 10.639], [8.802, 5.674, 8.835], [8.2, 3.264, 10.012], [9.621, 1.199, 2.524], [7.422, 5.488, 5.959], [3.519, 9.769, 0.449], [5.975, 10.204, 1.105], [6.255, 0.339, 7.021], [8.639, 2.635, 4.841], [4.886, 3.291, 2.667], [5.13, 8.347, 7.364], [3.297, 4.141, 5.349], [0.314, 10.013, 1.11], [6.775, 1.388, 3.314], [6.383, 3.582, 4.808], [0.914, 5.528, 7.612], [2.643, 2.533, 9.008], [4.31, 7.209, 0.783], [0.235, 10.107, 6.179], [0.195, 7.091, 2.677], [10.619, 3.511, 8.955], [4.297, 9.71, 5.154], [2.958, 8.515, 2.683], [6.929, 9.12, 9.404], [1.094, 6.228, 5.314], [4.076, 0.343, 2.768], [8.983, 1.505, 8.247], [4.472, 6.731, 4.263], [4.403, 1.613, 0.432], [6.513, 5.881, 0.321], [0.532, 1.793, 5.408], [0.965, 5.048, 1.003], [3.82, 6.498, 8.91], [4.027, 4.565, 0.203], [7.421, 3.766, 2.428], [9.295, 5.087, 3.864], [9.173, 7.605, 4.927], [6.127, 4.778, 8.835], [7.231, 6.338, 3.148], [4.715, 3.821, 7.206], [8.248, 9.037, 7.124]], "Si": [[0.48, 8.839, 0.01], [6.998, 10.383, 10.447], [8.222, 5.161, 2.598], [9.496, 2.46, 9.477], [9.802, 0.529, 1.088], [3.659, 7.626, 7.803], [7.763, 3.896, 5.774], [4.445, 0.223, 1.166], [6.321, 2.954, 3.318], [1.62, 4.385, 2.341], [3.178, 8.293, 1.085]]}}, "structure_relaxed_by_dft": {"cubic_cell_side_angstrom": 10.599, "positions_angstrom": {"Al": [[10.383, 6.336, 1.175], [6.603, 9.269, 7.609], [7.492, 6.804, 4.832], [0.939, 9.146, 7.603], [10.307, 6.493, 4.152], [4.797, 7.879, 5.479], [7.704, 4.921, 10.056], [2.984, 5.818, 4.774], [3.952, 3.072, 1.088], [3.103, 9.798, 3.729], [4.963, 5.848, 10.099], [10.251, 3.326, 4.875], [9.188, 9.185, 5.666], [4.588, 0.441, 6.328], [8.454, 1.213, 3.803], [7.256, 1.527, 8.016], [9.948, 4.744, 7.903]], "B": [[3.129, 1.513, 8.477], [5.907, 4.009, 7.763], [4.122, 3.341, 6.028], [0.805, 6.507, 6.639], [0.83, 0.511, 5.337]], "Ca": [[6.471, 9.686, 3.394], [8.875, 7.837, 8.853], [2.654, 2.293, 3.912], [5.026, 5.748, 2.35], [2.068, 4.607, 9.483]], "O": [[2.665, 5.35, 3.042], [7.014, 3.185, 7.218], [1.772, 7.881, 0.279], [2.337, 3.008, 1.76], [0.192, 7.679, 6.984], [4.204, 1.998, 5.632], [3.318, 6.989, 6.297], [8.892, 5.376, 1.144], [9.919, 7.675, 0.159], [8.467, 10.242, 4.493], [0.199, 9.42, 9.147], [8.41, 10.381, 0.606], [9.452, 4.166, 6.309], [2.557, 8.744, 8.007], [1.809, 0.097, 4.462], [0.758, 3.738, 3.569], [3.585, 0.543, 7.781], [6.6, 1.028, 9.544], [6.482, 8.201, 5.092], [10.241, 1.599, 10.589], [8.802, 5.656, 8.832], [8.205, 3.244, 9.983], [9.598, 1.255, 2.527], [7.347, 5.478, 5.939], [3.484, 9.7, 0.429], [5.944, 10.144, 1.095], [6.245, 0.338, 6.988], [8.587, 2.633, 4.835], [4.812, 3.219, 2.663], [5.114, 8.302, 7.339], [3.259, 4.127, 5.342], [0.337, 9.986, 1.157], [6.752, 1.372, 3.298], [6.328, 3.562, 4.792], [0.925, 5.543, 7.592], [2.624, 2.49, 9.033], [4.29, 7.153, 0.755], [0.233, 10.1, 6.171], [0.192, 7.048, 2.66], [0.007, 3.491, 8.891], [4.242, 9.667, 5.15], [2.948, 8.456, 2.677], [6.918, 9.083, 9.368], [1.089, 6.205, 5.28], [4.042, 0.332, 2.746], [8.971, 1.477, 8.204], [4.487, 6.663, 4.269], [4.378, 1.577, 0.394], [6.496, 5.83, 0.361], [0.536, 1.827, 5.384], [0.964, 5.042, 0.955], [3.819, 6.436, 8.855], [4.018, 4.524, 0.192], [7.321, 3.782, 2.398], [9.235, 5.054, 3.832], [9.133, 7.561, 4.91], [6.12, 4.773, 8.823], [7.201, 6.36, 3.123], [4.691, 3.814, 7.196], [8.231, 8.999, 7.092]], "Si": [[0.465, 8.822, 0.04], [6.985, 10.343, 10.414], [8.16, 5.158, 2.566], [9.493, 2.437, 9.429], [9.785, 0.549, 1.106], [3.638, 7.596, 7.784], [7.714, 3.887, 5.754], [4.414, 0.197, 1.148], [6.263, 2.926, 3.303], [1.607, 4.373, 2.299], [3.154, 8.224, 1.077]]}}, "notes_on_the_results": {"known_limit": "Over the 6 cells of amorphous Al₄₆Si₂₉B₁₄Ca₁₁ oxide, 3 of the 32 B atoms have only two neighbours. The learned potential's fast quench often leaves such atoms, so boron's coordination here, and the properties that depend on it, needn't be a real glass's."}, "run_times": ["melt and quench on the learned potential PET-MAD-S 1.6 (with VASP's single points, to correct its pressure), 6 runs (96 to 101 atoms): 4,378 to 6,120 s each on 4 vCPUs (AMD EPYC, Intel Xeon).", "r²SCAN+rVV10 relaxation in VASP, 6 runs (96 to 101 atoms): 286 to 486 s each on 16 vCPUs (AMD EPYC, Intel Xeon).", "r²SCAN response to a field in VASP, 4 runs (96 to 101 atoms): 1,073 to 1,698 s each on 16 vCPUs (AMD EPYC).", "r²SCAN response to a field in VASP (again, by damped steps, as the Born charges had missed their sum rule), 2 runs (96 to 101 atoms): 1,973 to 2,256 s each on 16 vCPUs (AMD EPYC).", "r²SCAN+rVV10 force constants in VASP, 4 runs (96 to 101 atoms): 439 to 798 s each on 16 vCPUs (AMD EPYC).", "r²SCAN+rVV10 elastic constants in VASP, with no result: 1,570 s on 16 vCPUs (AMD EPYC).", "HSE06 levels in VASP, 4 runs (96 to 101 atoms): 103 to 265 s each on 16 vCPUs (AMD EPYC).", "r²SCAN optical spectrum in VASP, 4 runs (96 to 101 atoms): 411 to 645 s each on 16 vCPUs (AMD EPYC, Intel Xeon).", "r²SCAN+rVV10 elastic constants in VASP, 5 runs (96 to 101 atoms): 739 to 1,119 s each on 16 vCPUs (AMD EPYC, Intel Xeon)."]}